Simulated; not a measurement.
{"formula": "Ca3(BO3)P", "space_group": "P6_3/mmc", "property": "spin–orbit splittings at the band edges", "method": {"name": "r²SCAN with spin–orbit coupling", "program": "dft", "known_error": "In our tests on 11 semiconductors with no atom heavier than tellurium, r²SCAN's split-off energies were typically 5% under the measured ones (in Carrier and Wei, arXiv:cond-mat/0403409), while its gaps are usually too narrow, and its spin splittings have had only one test against measurement (Sakano et al., arXiv:1205.3005)."}, "notes": ["The bands, and so the gap, were made self-consistent with spin–orbit coupling, with no atom moved.", "The crystal has an inversion, which with time reversal keeps every level twofold, so no band's spins are split.", "The remaining notes are on the crystal's structure and ground state.", "The gap in r²SCAN is typically 20 to 30% too narrow, by our tests."], "structure": {"cell": {"a": 5.052, "c": 11.87}, "sites": [["Ca", "2b", 0, 0, 0.25], ["Ca", "4f", "1/3", "2/3", 0.6029], ["B", "2c", "1/3", "2/3", 0.25], ["P", "2a", 0, 0, 0], ["O", "6h", 0.4895, 0.979, 0.25]], "relaxed_in": "r²SCAN", "starting_structure": "a calculated one, made by putting other elements into a structure from the Materials Project or the Crystallography Open Database and relaxing it with the learned potential PET-OMat"}, "values": {"r²SCAN_gap_without_the_coupling_eV": 2.98, "r²SCAN_gap_with_the_coupling_eV": 2.98, "valence_top_at": "M", "conduction_bottom_at": "M", "valence_spin_splitting_meV": 0, "valence_spin_splitting_coefficient_α_eV_Å": 0, "conduction_spin_splitting_meV": 0, "conduction_spin_splitting_coefficient_α_eV_Å": 0}, "ground_state": {"method": "r²SCAN", "program": "dft", "energy_above_hull_meV_per_atom": 0, "magnetic_order": "none"}, "notes_on_the_results": {"notes": ["Without the coupling, neither edge is a threefold level that lies clear of the other bands, so no split-off energy is given."]}, "run_times": {"this_property": ["r²SCAN+SOC single point with band energies (16 atoms, 50 k-points, with a search for the band edges over many further k-points): 16 s on 16 vCPUs (AMD EPYC)."]}}